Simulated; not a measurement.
{"formula": "AgSnTe3", "space_group": "C2/m", "property": "optical response and colour of a metal", "method": {"name": "r²SCAN+rVV10", "program": "dft", "known_error": "In our tests on 21 metals, its reflectance near 633 nm missed the measured one by 4 percentage points in the median, but by 19 to 28 in copper, TiN and AuAl₂, and in an earlier test by 38 in VN."}, "notes": ["The spectrum is that of independent particles, without local fields or spin–orbit coupling. The free electrons' damping isn't calculated, but taken as 0.1 eV. The transitions between bands are smeared by 0.1 eV, and their lifetimes, which would smooth peaks and dips, are left out.", "A reflectance is a flat surface's at normal incidence, and the colour is that of its mirror reflection in daylight. They and ε are means over polarisations. The film is free-standing and has that mean ε, and the sunlight is AM1.5G. The sphere is far smaller than the wavelength, and a value for a range is a mean over photon energy. The dip is the lowest clear local minimum from 390 to 750 nm, and its place is only rough.", "r²SCAN+rVV10 puts the filled d bands of Ag too high, so any transitions from them begin too low, in a true metal by some tenths of an eV.", "The remaining notes are on the crystal's structure and ground state.", "r²SCAN+rVV10 puts Cu's and Ag's filled d levels too high, so such a compound's gap is typically 0.6 to 1.1 eV too narrow, and can close."], "structure": {"cell": {"a": 19.724, "b": 4.407, "c": 7.307, "beta": 94.06}, "sites": [["Ag", "4i", 0.2173, 0, 0.4151], ["Sn", "4i", 0.3944, 0, 0.1507], ["Te", "4i", 0.0002, 0, 0.8087], ["Te", "4i", 0.1988, 0, 0.0228], ["Te", "4i", 0.3641, 0, 0.5199]], "relaxed_in": "r²SCAN+rVV10", "starting_structure": "a calculated one from the Alexandria database"}, "values": {"unscreened_plasma_energy_of_free_electrons_eV": null, "polarisation_of_plasmon_and_onset": "none, as they are those of the mean ε", "lowest_plasmon_eV": null, "interband_onset_eV": null, "reflectance_percent": {"450 nm": 41, "550 nm": 42, "633 nm": 47, "650 nm": 47}, "permittivity_at_633_nm": {"ε1": 2.6, "ε2": 15}, "dip_in_reflectance": {"wavelength_nm": 420, "reflectance_percent": 38}, "interband_ε2": {"0.5 eV": 34, "0.75 eV": 27, "1 eV": 20, "1.25 eV": 17, "1.5 eV": 18, "2 eV": 14, "3 eV": 9.5, "5 eV": 8.2}, "colour_CIELAB": {"L*": 72, "a*": 3, "b*": 2, "C*": 3}, "sunlight_absorbed_by_an_opaque_piece_percent": 54, "daylight_through_a_10_nm_film_percent": 37, "width_of_hyperbolic_range_eV": 0.0, "absorption_of_a_small_sphere_in_water_um2_per_um3": {"400 to 700 nm": 16, "700 to 1350 nm": 4.8}, "mean_interband_ε2_from_800_to_2500_nm": 22}, "ground_state": {"method": "r²SCAN+rVV10", "program": "dft", "energy_above_hull_meV_per_atom": 93, "magnetic_order": "none"}, "notes_on_the_results": {"notes": ["In this method it is a semimetal, whose few free carriers depend on how the Fermi level is smeared. Their plasma energy comes out about 1.3 eV (2.0 along b, 1.0 at 27° from a and 0.7 at 23° from c), which is too rough to count as a value, and the plasmon gets none either.", "Up to 8 eV, the mean ε₂ of the transitions between bands has a local peak of 11 at 4.4 eV. It is already over 1 at 0.3 eV, the lowest energy that is looked at, so no onset is given.", "At 633 nm, by axis, ε is −2.3 + 16i along b, −0.21 + 21i at 26° from a and 10 + 7.2i at 21° from c. Depending on the polarisation, the reflectance runs from 33 to 55%, a contrast of 22 points.", "The absorption of a small sphere of it in water has no strong, clear peak between 0.5 and 5 eV, but rises to 64 μm² per μm³ by 5 eV. The sphere's plasmon needs ε₁ near −3.5 and a small ε₂.", "From 1.86 eV to 2.88 eV, ε₁ is negative for one polarisation and positive for another, and that is the widest of several such stretches. But to count as hyperbolic it has to be larger in size than ε₂ in both, and no such range is 0.05 eV wide. Within that stretch it comes nearest at 2.60 eV, where ε is −2.3 + 12i at 20° from a and 12 + 7.8i at 16° from c."]}, "run_times": {"this_property": ["r²SCAN+rVV10 single point with independent-particle optics (10 atoms, 200 k-points, 100-point k-mesh for the optics, 167 bands, k·p interpolation between the k-points): 71 s on 16 vCPUs (Intel Xeon)."]}}